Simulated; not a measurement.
{"formula": "GdBi2O4F", "space_group": "P4/mmm", "property": "electric field gradients and quadrupole couplings", "method": {"name": "r²SCAN", "program": "dft", "known_error": "In our tests on 74 crystals, none a known magnet or with a U, 83 quadrupole couplings lay typically 10% from the measured ones, but small ones can be far off, and in four salts with nearly degenerate d orbitals Fe's Mössbauer splittings were mostly 1.6 to 3 times too large."}, "notes": ["The gradients are for atoms at rest. Vzz is the tensor's principal value of largest size. A coupling is the size of eQVzz/h, for the isotope's tabulated quadrupole moment Q (Stone, IAEA, INDC(NDS)-0833, 2021, and for Bi arXiv:2503.19488). The gradients are calculated with harder PAW data than usual, which can change the gradients at elements other than Bi by about a tenth.", "Spin–orbit coupling is left out, which can move the gradients at and beside Gd and Bi. In our tests it moved some heavy elements' by next to nothing, and Bi's in Bi₂Se₃ by over half.", "The gradient at Gd is less sure than the known error says: in our tests on three metals, Gd's was 0.4 to 1.6 times the measured one.", "The gradients are those of the magnetic state, whose order, uneven filling of the orbitals or slight distortion can give a site a gradient or an asymmetry that the structure's symmetry forbids. Where it makes a site's atoms differ, the largest is given. An NQR line leaves out the hyperfine field of that order, which would split it.", "The remaining notes are on the crystal's structure and ground state.", "The gap in r²SCAN is typically 20 to 30% too narrow, by our tests.", "With spin–orbit coupling a gap in r²SCAN is usually too narrow, so it needn't be nearer the real one than the gap without.", "r²SCAN can choose the wrong magnetic order, or give one to a crystal that really has none."], "caution": "Some of these results are doubtful; see the notes after them.", "values": {"sites": {"Gd": {"Vzz_1e21_V_per_m2": -10.1, "asymmetry": 0.0, "isotope": "155Gd", "quadrupole_coupling_size_MHz": 310, "highest_NQR_line_MHz": 155}, "Bi": {"Vzz_1e21_V_per_m2": -30.7, "asymmetry": 0.0, "Vzz_axis": "along c", "isotope": "209Bi", "quadrupole_coupling_size_MHz": 313, "highest_NQR_line_MHz": 52.2}, "O": {"Vzz_1e21_V_per_m2": -7.01, "asymmetry": 0.88, "isotope": "17O", "quadrupole_coupling_size_MHz": 4.34, "highest_NQR_line_MHz": 1.17}, "F": {"Vzz_1e21_V_per_m2": -1.1, "asymmetry": 0.0}}}, "structure": {"cell": {"a": 3.827, "c": 8.59}, "sites": [["Gd", "1a", 0, 0, 0], ["Bi", "2h", 0.5, 0.5, 0.2962], ["O", "4i", 0, 0.5, 0.1662], ["F", "1b", 0, 0, 0.5]], "relaxed_in": "r²SCAN", "starting_structure": "a calculated one from the Open Quantum Materials Database"}, "ground_state": {"method": "r²SCAN", "program": "dft", "energy_above_hull_meV_per_atom": 40, "magnetic_order": "antiferromagnetic"}, "notes_on_the_results": {"notes": ["By Löwdin's projections, Bi's p orbital along the axis of Vzz holds 0.67 electrons, and the two across it 0.51 each on average. These counts move charge from anions to cations, so they compare only between sites with like neighbours, and to about 0.03 electron. In our tests an imbalance of under 0.2 electron followed the gradient poorly.", "Where the asymmetry is near 1, Vzz's sign and axis say little."]}, "run_times": {"this_property": ["r²SCAN single point with electric field gradients (16 atoms, 147 k-points, spin-polarised, 800 eV cutoff): 3.0 min on 4 vCPUs (Intel Xeon).", "r²SCAN single point (16 atoms, 147 k-points, spin-polarised): 86 s on 4 vCPUs (Intel Xeon).", "Together these used 18 vCPU-minutes."]}}